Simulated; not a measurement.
{"fragment": "TaCl3", "formula": "TaCl3", "face": "Al₃Ta(110)", "about": "Part of a network of reactions for the thermal atomic layer deposition of Al3Ta on itself. The slab was cut from the crystal at rev-vdW-DF2's lattice (a = 3.846, c = 8.550 Å), and is 8.1 Å thick, with its lowest 57% of atoms held and Al outermost. In rev-vdW-DF2 it had the lowest surface energy of 23 endings of 9 low-index faces that aren't polar, each in its smallest cell, at chemical potentials midway between those of the film's equilibria with its two neighbouring solids. In rev-vdW-DF2's tests of this slab with Cl, CO and an adatom, a finer k-mesh than the energies' moved an energy of adsorption by up to 0.01 eV (0.7%), a wider cell (where the site was the same) by 0.01 eV (0.6%), and more held layers by 0.04 eV (2.3%), where the percentages are of those energies' mean size.", "method": "Plane-wave PAW DFT. rev-vdW-DF2 made the structures and vibrations, from starts that learned potentials proposed, and r²SCAN+rVV10, optB88-vdW and RPBE are single points on those structures. optB88-vdW is close kin to rev-vdW-DF2, so their agreement shows little, and RPBE has no dispersion, so it binds large fragments too weakly. A star marks what is adsorbed. Each fragment is alone in its cell on a clean face, where a film that grows is crowded and rough. Energies are electronic, with no zero-point energy unless they say so. The slab is Al66Ta18, with its lowest 48 atoms held, in a cell of 1.40 nm² by 25 Å, with a dipole correction. Its k-mesh is 2×2 shifted for structures and 3×3 for energies, which are extrapolated from a Gaussian smearing of 0.2 eV. Each energy had a search for lower electronic states. rev-vdW-DF2's also tested for a magnet, and the other methods have spin only where it found one. Free molecules and solids were relaxed in rev-vdW-DF2 too, in cells and meshes of their own, and each method has one cutoff for them and the slab. Atoms count as bonded within 1.22 times the sum of their covalent radii plus 0.1 Å, and hollows of different stacking aren't told apart. Wavenumbers are with the slab held still, so by the reduced mass the stretch of a bond to one of its atoms is too low, by up to about half where that atom is much the lighter.", "search": "The learned potential PET-MAD relaxed 112 starts, which were made by docking it at random sites. It then tried 64 changes to the lowest. Another learned potential relaxed 144 more starts. DFT relaxed 3 of the proposed structures.", "known_errors": ["Against 9 binding energies of H, O and small molecules on Ru, Rh and Ir, derived from measurements, the mean absolute error was 0.33 eV (29% of the mean size) in rev-vdW-DF2, 0.49 (43%) in r²SCAN+rVV10, 0.33 (29%) in optB88-vdW and 0.29 (25%) in RPBE. In rev-vdW-DF2, all of them were too strong. RPBE's error is mostly that of NH₃ and two alkanes, which it binds too weakly or not at all. In rev-vdW-DF2, 7 differences between them of over 0.2 eV (0.61 on average) were 25% off, and 100% had the right sign. So rev-vdW-DF2 missed our pass mark (0.2 eV and 25%, with differences under 50% off and 85% right in sign). Trends between faces are barely tested. No measured case had a halogen, a precursor or a large ligand, or was on Mo or a compound.", "In all 26 whole reactions that were checked against tabulated enthalpies (of metal halides, carbonyls and RuO₄), all four methods put the way from the gaseous precursor to the film too far uphill, by a mean 1.6 to 1.9 eV a molecule (47% to 57% of the mean size). Their spread doesn't show this error, and how it's shared among the steps is unknown.", "A random 75 early fragments were searched again, about three times as hard and from another seed. In rev-vdW-DF2 that found a state over 0.1 eV lower (3% of a mean formation energy) in 6 of them, by at most 0.8 eV. The larger ones among them had had about 50 to 65 starts on PET-MAD, where later ones have 112."], "adsorption_energy_eV": {"reaction": "TaCl3(g) → TaCl3*", "rev-vdW-DF2": -3.96, "r²SCAN+rVV10": -3.9, "optB88-vdW": -3.91, "RPBE": -2.79, "range": "1.17 eV, 32% of their mean size (0.06 eV without RPBE)", "signs": "agree"}, "formation_energy_eV": {"reaction": "Ta(solid) + 3 HCl(g) → TaCl3* + 1.5 H2(g)", "rev-vdW-DF2": -3.87, "r²SCAN+rVV10": -4.03, "optB88-vdW": -4.1, "RPBE": -2.98, "range": "1.12 eV, 30% of their mean size (0.23 eV without RPBE)", "signs": "agree"}, "desorption": {"about": "Whole, by detailed balance with an ideal gas, assuming that every collision sticks with no barrier, on 15 sites a nm². It may react sooner. The adsorbate's atoms vibrate harmonically on a rigid slab, with imaginary modes and those under 50 cm⁻¹ raised to that, which understates the entropy of what is loosely bound.", "°C": [200, 300, 400], "rev-vdW-DF2_zero_point_change_on_adsorbing_eV": 0.01, "free_energy_of_adsorption_at_10_Pa_eV": {"rev-vdW-DF2": [-2.64, -2.38, -2.13], "r²SCAN+rVV10": [-2.59, -2.33, -2.07], "optB88-vdW": [-2.6, -2.34, -2.08], "RPBE": [-1.47, -1.21, -0.96]}, "log10_rate_constant_per_s": {"rev-vdW-DF2": [-24.5, -17.3, -12.3], "r²SCAN+rVV10": [-23.9, -16.8, -11.9], "optB88-vdW": [-24.0, -16.9, -12.0], "RPBE": [-12.0, -7.0, -3.5], "range": [12.5, 10.3, 8.8], "range_without_RPBE": [0.6, 0.5, 0.4]}}, "in_rev-vdW-DF2": {"bonded": "Ta to 4 Al and 1 Ta; Cl to 1 Al (×2)", "bonds_to_the_slab_Å": {"Ta1–Ta(s)": [2.65], "Ta1–Al(s)": [2.76, 2.93, 2.94, 3.0], "Cl2–Al(s)": [2.43], "Cl3–Al(s)": [2.36]}, "own_bonds_Å": {"Ta1–Cl2": 2.47, "Ta1–Cl3": 2.6, "Ta1–Cl4": 2.35}, "bader_charge_e": -1.26, "bader_charges_e": {"Ta1": 0.85, "Cl2": -0.73, "Cl3": -0.76, "Cl4": -0.62}, "work_function_eV": {"clean": 4.01, "with_it": 4.45}, "d_band_centre_of_the_bonded_atoms_when_clean_eV": 0.47, "largest_move_of_a_slab_atom_Å": 0.22, "wavenumbers_cm-1": "33 44 49 83 97 115 135 140 176 233 271 315", "structure_Å": "Ta1 0.00 0.00 1.38; Cl2 -1.75 1.41 2.40; Cl3 -1.46 -1.85 2.49; Cl4 1.95 -0.71 2.49; Ta(s) -0.20 -0.09 -1.25; Al(s) 1.19 -2.27 -0.02; Al(s) -1.57 2.12 0.09; Al(s) -1.57 -2.24 0.17; Al(s) 1.19 2.18 0.19"}, "doubts": ["Some of these results are doubtful; see the notes after them."], "notes_on_the_results": {"doubts": ["Each method takes the free molecule at its own lowest spin, with 0 unpaired electrons in rev-vdW-DF2, but 2 in RPBE. On the surface they all began from rev-vdW-DF2's spin, so one that favours another may bind it too weakly, by up to several tenths of an eV."]}, "run_times": ["a search for a fragment's poses with the learned potential PET-MAD (88 atoms): 521 s on 16 vCPUs (Intel Xeon).", "relaxations with a learned potential, and not DFT (88 atoms): 23 s on one shared H100.", "rev-vdW-DF2 relaxation of a slab, 4 runs (84 to 88 atoms): 35 to 907 s each on 16 vCPUs (AMD EPYC, Intel Xeon).", "rev-vdW-DF2 single point on a slab, with a search for lower electronic states, 3 runs (84 to 88 atoms): 18 to 353 s each on 16 vCPUs (AMD EPYC, Intel Xeon).", "r²SCAN+rVV10 single point on a slab, with a search for lower electronic states, 2 runs (84 to 88 atoms): 126 to 143 s each on 16 vCPUs (AMD EPYC).", "optB88-vdW single point on a slab, with a search for lower electronic states, 2 runs (84 to 88 atoms): 29 to 53 s each on 16 vCPUs (AMD EPYC).", "RPBE single point on a slab, with a search for lower electronic states, 2 runs (84 to 88 atoms): 28 to 42 s each on 16 vCPUs (AMD EPYC).", "rev-vdW-DF2 force constants of an adsorbate by finite differences in the DFT code (88 atoms): 295 s on 16 vCPUs (AMD EPYC)."]}